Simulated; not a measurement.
{"formula": "LaMgB5O10", "space_group": "P2_1/c", "property": "infrared spectrum", "method": {"name": "r²SCAN, from the harmonic vibrations at Γ and the Born charges", "program": "dft", "known_error": "In our tests of r²SCAN on 200 measured infrared and Raman lines of 41 crystals, half of the frequencies were within 1.6% and nine in ten within 7%, soft ones worst, but no intensity was compared with a measurement."}, "notes": ["By symmetry, the optical modes are 51Ag + 51Bg, seen in Raman spectra alone; and 50Au + 49Bu, seen in infrared spectra alone.", "Only a few kinds of bond are examined in naming a mode's motion, so it may also stretch others.", "The lines are at their harmonic, transverse frequencies. Stability away from Γ wasn't calculated. Intensities are areas, averaged over directions and for a mole of the formula as it's written. A relative one has the largest as 100, and is null where symmetry forbids the line. Brackets give the direction of the field that is absorbed. Only the main shares of the kinetic energy are given.", "The remaining notes are on the crystal's structure and ground state.", "The gap in r²SCAN is typically 20 to 30% too narrow, by our tests."], "caution": "Some of these results are doubtful; see the notes after them.", "structure": {"cell": {"a": 8.815, "b": 7.611, "c": 12.689, "beta": 131.69}, "sites": [["La", "4e", 0.0514, 0.1887, 0.2348], ["Mg", "4e", 0.4889, 0.5872, 0.8793], ["B", "4e", 0.0984, 0.6707, 0.6116], ["B", "4e", 0.1594, 0.5934, 0.0103], ["B", "4e", 0.2683, 0.0335, 0.0517], ["B", "4e", 0.3582, 0.585, 0.2702], ["B", "4e", 0.4881, 0.1851, 0.9159], ["O", "4e", 0.0318, 0.7201, 0.9927], ["O", "4e", 0.0811, 0.1043, 0.9137], ["O", "4e", 0.1238, 0.5346, 0.8954], ["O", "4e", 0.2187, 0.7237, 0.243], ["O", "4e", 0.233, 0.5226, 0.6454], ["O", "4e", 0.318, 0.627, 0.5101], ["O", "4e", 0.3247, 0.5373, 0.1424], ["O", "4e", 0.327, 0.0771, 0.8166], ["O", "4e", 0.4367, 0.1559, 0.1237], ["O", "4e", 0.4392, 0.1524, 0.4314]], "relaxed_in": "r²SCAN", "starting_structure": "a measured one from the Crystallography Open Database"}, "values": {"infrared_active_lines": 99, "strongest_line_cm-1": 888, "its_intensity_km_per_mol": 1358, "total_intensity_km_per_mol": 15740, "highest_polar_longitudinal_frequency_cm-1": 1468, "lines": [{"frequency_cm-1": 91, "symmetry": "Ag", "relative_intensity": null, "raman_active": true, "kinetic_energy": "La 79%, O 17%"}, {"frequency_cm-1": 104, "symmetry": "Ag", "relative_intensity": null, "raman_active": true, "kinetic_energy": "La 88%"}, {"frequency_cm-1": 105, "symmetry": "Bg", "relative_intensity": null, "raman_active": true, "kinetic_energy": "La 77%"}, {"frequency_cm-1": 110, "symmetry": "Au (∥ b)", "relative_intensity": 0, "raman_active": false, "kinetic_energy": "La 82%"}, {"frequency_cm-1": 118, "symmetry": "Ag", "relative_intensity": null, "raman_active": true, "kinetic_energy": "La 65%, O 25%"}, {"frequency_cm-1": 118, "symmetry": "Au (∥ b)", "relative_intensity": 3, "raman_active": false, "kinetic_energy": "La 58%, O 30%"}, {"frequency_cm-1": 123, "symmetry": "Au (∥ b)", "relative_intensity": 0, "raman_active": false, "kinetic_energy": "La 61%, O 22%"}, {"frequency_cm-1": 127, "symmetry": "Bg", "relative_intensity": null, "raman_active": true, "kinetic_energy": "La 68%, O 19%"}, {"frequency_cm-1": 136, "symmetry": "Bu (⊥ b)", "relative_intensity": 9, "raman_active": false, "kinetic_energy": "La 51%, O 32%"}, {"frequency_cm-1": 145, "symmetry": "Ag", "relative_intensity": null, "raman_active": true, "kinetic_energy": "O 42%, La 33%, Mg 15%"}, {"frequency_cm-1": 149, "symmetry": "Bg", "relative_intensity": null, "raman_active": true, "kinetic_energy": "La 50%, O 37%"}, {"frequency_cm-1": 156, "symmetry": "Bu (⊥ b)", "relative_intensity": 2, "raman_active": false, "kinetic_energy": "La 86%"}, {"frequency_cm-1": 158, "symmetry": "Au (∥ b)", "relative_intensity": 4, "raman_active": false, "kinetic_energy": "O 59%, La 16%"}, {"frequency_cm-1": 168, "symmetry": "Ag", "relative_intensity": null, "raman_active": true, "kinetic_energy": "O 77%"}, {"frequency_cm-1": 171, "symmetry": "Bu (⊥ b)", "relative_intensity": 0, "raman_active": false, "kinetic_energy": "O 67%, B 17%"}, {"frequency_cm-1": 175, "symmetry": "Au (∥ b)", "relative_intensity": 1, "raman_active": false, "kinetic_energy": "O 66%, La 16%"}, {"frequency_cm-1": 180, "symmetry": "Bu (⊥ b)", "relative_intensity": 1, "raman_active": false, "kinetic_energy": "O 63%"}, {"frequency_cm-1": 180, "symmetry": "Bg", "relative_intensity": null, "raman_active": true, "kinetic_energy": "O 59%, La 30%"}, {"frequency_cm-1": 188, "symmetry": "Ag", "relative_intensity": null, "raman_active": true, "kinetic_energy": "O 82%"}, {"frequency_cm-1": 189, "symmetry": "Bg", "relative_intensity": null, "raman_active": true, "kinetic_energy": "O 74%, Mg 17%"}, {"frequency_cm-1": 189, "symmetry": "Bu (⊥ b)", "relative_intensity": 17, "raman_active": false, "kinetic_energy": "O 49%, La 28%"}, {"frequency_cm-1": 192, "symmetry": "Au (∥ b)", "relative_intensity": 1, "raman_active": false, "kinetic_energy": "Mg 38%, O 37%, La 17%"}, {"frequency_cm-1": 195, "symmetry": "Bg", "relative_intensity": null, "raman_active": true, "kinetic_energy": "O 50%, La 21%, Mg 19%"}, {"frequency_cm-1": 198, "symmetry": "Bu (⊥ b)", "relative_intensity": 17, "raman_active": false, "kinetic_energy": "Mg 48%, O 39%"}, {"frequency_cm-1": 198, "symmetry": "Ag", "relative_intensity": null, "raman_active": true, "kinetic_energy": "O 65%, B 16%"}, {"frequency_cm-1": 209, "symmetry": "Bg", "relative_intensity": null, "raman_active": true, "kinetic_energy": "O 80%"}, {"frequency_cm-1": 209, "symmetry": "Au (∥ b)", "relative_intensity": 0, "raman_active": false, "kinetic_energy": "O 80%"}, {"frequency_cm-1": 213, "symmetry": "Ag", "relative_intensity": null, "raman_active": true, "kinetic_energy": "Mg 59%, O 37%"}, {"frequency_cm-1": 220, "symmetry": "Bu (⊥ b)", "relative_intensity": 3, "raman_active": false, "kinetic_energy": "O 67%, Mg 16%"}, {"frequency_cm-1": 222, "symmetry": "Ag", "relative_intensity": null, "raman_active": true, "kinetic_energy": "O 66%, B 17%"}, {"frequency_cm-1": 223, "symmetry": "Bg", "relative_intensity": null, "raman_active": true, "kinetic_energy": "O 78%"}, {"frequency_cm-1": 230, "symmetry": "Au (∥ b)", "relative_intensity": 2, "raman_active": false, "kinetic_energy": "O 72%"}, {"frequency_cm-1": 232, "symmetry": "Ag", "relative_intensity": null, "raman_active": true, "kinetic_energy": "O 64%, Mg 22%"}, {"frequency_cm-1": 233, "symmetry": "Bu (⊥ b)", "relative_intensity": 11, "raman_active": false, "kinetic_energy": "O 70%"}, {"frequency_cm-1": 235, "symmetry": "Bg", "relative_intensity": null, "raman_active": true, "kinetic_energy": "O 62%, La 16%"}, {"frequency_cm-1": 239, "symmetry": "Bu (⊥ b)", "relative_intensity": 0, "raman_active": false, "kinetic_energy": "O 76%"}, {"frequency_cm-1": 244, "symmetry": "Au (∥ b)", "relative_intensity": 0, "raman_active": false, "kinetic_energy": "O 50%, Mg 43%"}, {"frequency_cm-1": 249, "symmetry": "Bg", "relative_intensity": null, "raman_active": true, "kinetic_energy": "Mg 46%, O 39%"}, {"frequency_cm-1": 253, "symmetry": "Bg", "relative_intensity": null, "raman_active": true, "kinetic_energy": "O 78%"}, {"frequency_cm-1": 261, "symmetry": "Au (∥ b)", "relative_intensity": 0, "raman_active": false, "kinetic_energy": "O 70%"}, {"frequency_cm-1": 266, "symmetry": "Ag", "relative_intensity": null, "raman_active": true, "kinetic_energy": "O 74%"}, {"frequency_cm-1": 273, "symmetry": "Bg", "relative_intensity": null, "raman_active": true, "kinetic_energy": "O 53%, Mg 30%"}, {"frequency_cm-1": 275, "symmetry": "Au (∥ b)", "relative_intensity": 2, "raman_active": false, "kinetic_energy": "O 80%"}, {"frequency_cm-1": 276, "symmetry": "Ag", "relative_intensity": null, "raman_active": true, "kinetic_energy": "O 78%"}, {"frequency_cm-1": 281, "symmetry": "Bu (⊥ b)", "relative_intensity": 9, "raman_active": false, "kinetic_energy": "Mg 44%, O 40%"}, {"frequency_cm-1": 286, "symmetry": "Au (∥ b)", "relative_intensity": 16, "raman_active": false, "kinetic_energy": "O 55%, Mg 31%"}, {"frequency_cm-1": 296, "symmetry": "Bg", "relative_intensity": null, "raman_active": true, "kinetic_energy": "O 73%, B 20%"}, {"frequency_cm-1": 300, "symmetry": "Ag", "relative_intensity": null, "raman_active": true, "kinetic_energy": "O 80%"}, {"frequency_cm-1": 302, "symmetry": "Bu (⊥ b)", "relative_intensity": 3, "raman_active": false, "kinetic_energy": "O 80%"}, {"frequency_cm-1": 306, "symmetry": "Ag", "relative_intensity": null, "raman_active": true, "kinetic_energy": "O 73%"}, {"frequency_cm-1": 307, "symmetry": "Bu (⊥ b)", "relative_intensity": 0, "raman_active": false, "kinetic_energy": "O 81%"}, {"frequency_cm-1": 318, "symmetry": "Au (∥ b)", "relative_intensity": 4, "raman_active": false, "kinetic_energy": "O 83%"}, {"frequency_cm-1": 318, "symmetry": "Bg", "relative_intensity": null, "raman_active": true, "kinetic_energy": "O 68%, Mg 26%"}, {"frequency_cm-1": 322, "symmetry": "Au (∥ b)", "relative_intensity": 3, "raman_active": false, "kinetic_energy": "O 70%, Mg 18%"}, {"frequency_cm-1": 323, "symmetry": "Ag", "relative_intensity": null, "raman_active": true, "kinetic_energy": "O 88%"}, {"frequency_cm-1": 332, "symmetry": "Bg", "relative_intensity": null, "raman_active": true, "kinetic_energy": "O 62%, Mg 27%"}, {"frequency_cm-1": 332, "symmetry": "Ag", "relative_intensity": null, "raman_active": true, "kinetic_energy": "Mg 59%, O 34%"}, {"frequency_cm-1": 339, "symmetry": "Bg", "relative_intensity": null, "raman_active": true, "kinetic_energy": "O 72%, Mg 22%"}, {"frequency_cm-1": 345, "symmetry": "Bu (⊥ b)", "relative_intensity": 0, "raman_active": false, "kinetic_energy": "O 78%"}, {"frequency_cm-1": 347, "symmetry": "Bg", "relative_intensity": null, "raman_active": true, "kinetic_energy": "O 53%, Mg 38%"}, {"frequency_cm-1": 352, "symmetry": "Au (∥ b)", "relative_intensity": 0, "raman_active": false, "kinetic_energy": "O 80%, B 17%"}, {"frequency_cm-1": 356, "symmetry": "Bu (⊥ b)", "relative_intensity": 6, "raman_active": false, "kinetic_energy": "O 64%, Mg 26%"}, {"frequency_cm-1": 358, "symmetry": "Ag", "relative_intensity": null, "raman_active": true, "kinetic_energy": "O 47%, Mg 44%"}, {"frequency_cm-1": 364, "symmetry": "Bg", "relative_intensity": null, "raman_active": true, "kinetic_energy": "O 88%"}, {"frequency_cm-1": 365, "symmetry": "Bu (⊥ b)", "relative_intensity": 0, "raman_active": false, "kinetic_energy": "O 62%, Mg 23%, B 15%"}, {"frequency_cm-1": 365, "symmetry": "Ag", "relative_intensity": null, "raman_active": true, "kinetic_energy": "O 87%"}, {"frequency_cm-1": 368, "symmetry": "Au (∥ b)", "relative_intensity": 5, "raman_active": false, "kinetic_energy": "O 67%, Mg 26%"}, {"frequency_cm-1": 380, "symmetry": "Au (∥ b)", "relative_intensity": 2, "raman_active": false, "kinetic_energy": "O 67%, Mg 25%"}, {"frequency_cm-1": 387, "symmetry": "Bu (⊥ b)", "relative_intensity": 4, "raman_active": false, "kinetic_energy": "O 91%"}, {"frequency_cm-1": 391, "symmetry": "Au (∥ b)", "relative_intensity": 0, "raman_active": false, "kinetic_energy": "O 90%"}, {"frequency_cm-1": 393, "symmetry": "Bu (⊥ b)", "relative_intensity": 4, "raman_active": false, "kinetic_energy": "O 89%"}, {"frequency_cm-1": 405, "symmetry": "Ag", "relative_intensity": null, "raman_active": true, "kinetic_energy": "O 91%"}, {"frequency_cm-1": 414, "symmetry": "Bg", "relative_intensity": null, "raman_active": true, "kinetic_energy": "O 86%"}, {"frequency_cm-1": 415, "symmetry": "Au (∥ b)", "relative_intensity": 0, "raman_active": false, "kinetic_energy": "O 90%"}, {"frequency_cm-1": 416, "symmetry": "Ag", "relative_intensity": null, "raman_active": true, "kinetic_energy": "O 86%"}, {"frequency_cm-1": 424, "symmetry": "Bg", "relative_intensity": null, "raman_active": true, "kinetic_energy": "O 91%"}, {"frequency_cm-1": 429, "symmetry": "Bu (⊥ b)", "relative_intensity": 2, "raman_active": false, "kinetic_energy": "O 90%"}, {"frequency_cm-1": 441, "symmetry": "Au (∥ b)", "relative_intensity": 1, "raman_active": false, "kinetic_energy": "O 88%"}, {"frequency_cm-1": 445, "symmetry": "Bg", "relative_intensity": null, "raman_active": true, "kinetic_energy": "O 85%"}, {"frequency_cm-1": 446, "symmetry": "Bu (⊥ b)", "relative_intensity": 0, "raman_active": false, "kinetic_energy": "O 82%"}, {"frequency_cm-1": 446, "symmetry": "Ag", "relative_intensity": null, "raman_active": true, "kinetic_energy": "O 93%"}, {"frequency_cm-1": 464, "symmetry": "Au (∥ b)", "relative_intensity": 2, "raman_active": false, "kinetic_energy": "O 79%"}, {"frequency_cm-1": 465, "symmetry": "Bu (⊥ b)", "relative_intensity": 8, "raman_active": false, "kinetic_energy": "O 89%"}, {"frequency_cm-1": 468, "symmetry": "Bg", "relative_intensity": null, "raman_active": true, "kinetic_energy": "O 86%"}, {"frequency_cm-1": 473, "symmetry": "Ag", "relative_intensity": null, "raman_active": true, "kinetic_energy": "O 85%"}, {"frequency_cm-1": 479, "symmetry": "Bu (⊥ b)", "relative_intensity": 0, "raman_active": false, "kinetic_energy": "O 83%"}, {"frequency_cm-1": 493, "symmetry": "Au (∥ b)", "relative_intensity": 3, "raman_active": false, "kinetic_energy": "O 91%"}, {"frequency_cm-1": 498, "symmetry": "Bg", "relative_intensity": null, "raman_active": true, "kinetic_energy": "O 84%, B 16%"}, {"frequency_cm-1": 501, "symmetry": "Ag", "relative_intensity": null, "raman_active": true, "kinetic_energy": "O 84%, B 16%"}, {"frequency_cm-1": 509, "symmetry": "Au (∥ b)", "relative_intensity": 0, "raman_active": false, "kinetic_energy": "O 86%"}, {"frequency_cm-1": 515, "symmetry": "Bg", "relative_intensity": null, "raman_active": true, "kinetic_energy": "O 81%, B 18%"}, {"frequency_cm-1": 516, "symmetry": "Bu (⊥ b)", "relative_intensity": 2, "raman_active": false, "kinetic_energy": "O 81%, B 18%"}, {"frequency_cm-1": 519, "symmetry": "Ag", "relative_intensity": null, "raman_active": true, "kinetic_energy": "O 79%, B 20%"}, {"frequency_cm-1": 531, "symmetry": "Ag", "relative_intensity": null, "raman_active": true, "kinetic_energy": "O 80%, B 19%"}, {"frequency_cm-1": 532, "symmetry": "Bu (⊥ b)", "relative_intensity": 0, "raman_active": false, "kinetic_energy": "O 80%, B 19%"}, {"frequency_cm-1": 533, "symmetry": "Au (∥ b)", "relative_intensity": 0, "raman_active": false, "kinetic_energy": "O 78%, B 21%"}, {"frequency_cm-1": 543, "symmetry": "Bg", "relative_intensity": null, "raman_active": true, "kinetic_energy": "O 79%, B 21%"}, {"frequency_cm-1": 554, "symmetry": "Ag", "relative_intensity": null, "raman_active": true, "kinetic_energy": "O 76%, B 23%"}, {"frequency_cm-1": 564, "symmetry": "Ag", "relative_intensity": null, "raman_active": true, "kinetic_energy": "O 75%, B 25%"}, {"frequency_cm-1": 570, "symmetry": "Bg", "relative_intensity": null, "raman_active": true, "kinetic_energy": "O 73%, B 26%"}, {"frequency_cm-1": 576, "symmetry": "Au (∥ b)", "relative_intensity": 0, "raman_active": false, "kinetic_energy": "O 83%, B 17%"}, {"frequency_cm-1": 579, "symmetry": "Bu (⊥ b)", "relative_intensity": 3, "raman_active": false, "kinetic_energy": "O 74%, B 26%"}, {"frequency_cm-1": 583, "symmetry": "Bu (⊥ b)", "relative_intensity": 2, "raman_active": false, "kinetic_energy": "O 81%, B 18%"}, {"frequency_cm-1": 604, "symmetry": "Au (∥ b)", "relative_intensity": 23, "raman_active": false, "kinetic_energy": "O 60%, B 40%"}, {"frequency_cm-1": 608, "symmetry": "Bg", "relative_intensity": null, "raman_active": true, "kinetic_energy": "O 65%, B 35%"}, {"frequency_cm-1": 612, "symmetry": "Ag", "relative_intensity": null, "raman_active": true, "kinetic_energy": "O 68%, B 32%"}, {"frequency_cm-1": 626, "symmetry": "Bg", "relative_intensity": null, "raman_active": true, "kinetic_energy": "O 53%, B 47%"}, {"frequency_cm-1": 631, "symmetry": "Au (∥ b)", "relative_intensity": 3, "raman_active": false, "kinetic_energy": "O 76%, B 24%"}, {"frequency_cm-1": 631, "symmetry": "Bu (⊥ b)", "relative_intensity": 8, "raman_active": false, "kinetic_energy": "B 52%, O 48%"}, {"frequency_cm-1": 637, "symmetry": "Au (∥ b)", "relative_intensity": 5, "raman_active": false, "kinetic_energy": "O 64%, B 36%"}, {"frequency_cm-1": 644, "symmetry": "Au (∥ b)", "relative_intensity": 5, "raman_active": false, "kinetic_energy": "O 51%, B 48%"}, {"frequency_cm-1": 645, "symmetry": "Bu (⊥ b)", "relative_intensity": 1, "raman_active": false, "kinetic_energy": "O 58%, B 42%"}, {"frequency_cm-1": 654, "symmetry": "Ag", "relative_intensity": null, "raman_active": true, "kinetic_energy": "B 64%, O 36%"}, {"frequency_cm-1": 656, "symmetry": "Bg", "relative_intensity": null, "raman_active": true, "kinetic_energy": "O 77%, B 23%"}, {"frequency_cm-1": 661, "symmetry": "Bg", "relative_intensity": null, "raman_active": true, "kinetic_energy": "O 74%, B 26%"}, {"frequency_cm-1": 668, "symmetry": "Bu (⊥ b)", "relative_intensity": 0, "raman_active": false, "kinetic_energy": "O 70%, B 30%"}, {"frequency_cm-1": 673, "symmetry": "Au (∥ b)", "relative_intensity": 0, "raman_active": false, "kinetic_energy": "O 61%, B 38%"}, {"frequency_cm-1": 678, "symmetry": "Ag", "relative_intensity": null, "raman_active": true, "kinetic_energy": "O 67%, B 33%"}, {"frequency_cm-1": 678, "symmetry": "Bg", "relative_intensity": null, "raman_active": true, "kinetic_energy": "B 58%, O 42%"}, {"frequency_cm-1": 696, "symmetry": "Bg", "relative_intensity": null, "raman_active": true, "kinetic_energy": "O 56%, B 44%"}, {"frequency_cm-1": 698, "symmetry": "Bu (⊥ b)", "relative_intensity": 18, "raman_active": false, "kinetic_energy": "B 65%, O 34%"}, {"frequency_cm-1": 702, "symmetry": "Ag", "relative_intensity": null, "raman_active": true, "kinetic_energy": "O 50%, B 50%"}, {"frequency_cm-1": 702, "symmetry": "Bu (⊥ b)", "relative_intensity": 5, "raman_active": false, "kinetic_energy": "O 72%, B 28%"}, {"frequency_cm-1": 703, "symmetry": "Au (∥ b)", "relative_intensity": 2, "raman_active": false, "kinetic_energy": "B 62%, O 38%"}, {"frequency_cm-1": 715, "symmetry": "Ag", "relative_intensity": null, "raman_active": true, "kinetic_energy": "O 61%, B 38%"}, {"frequency_cm-1": 724, "symmetry": "Bg", "relative_intensity": null, "raman_active": true, "kinetic_energy": "O 56%, B 43%"}, {"frequency_cm-1": 727, "symmetry": "Bu (⊥ b)", "relative_intensity": 5, "raman_active": false, "kinetic_energy": "O 77%, B 23%"}, {"frequency_cm-1": 729, "symmetry": "Au (∥ b)", "relative_intensity": 3, "raman_active": false, "kinetic_energy": "O 85%"}, {"frequency_cm-1": 743, "symmetry": "Bg", "relative_intensity": null, "raman_active": true, "kinetic_energy": "O 91%"}, {"frequency_cm-1": 746, "symmetry": "Bu (⊥ b)", "relative_intensity": 7, "raman_active": false, "kinetic_energy": "O 85%"}, {"frequency_cm-1": 748, "symmetry": "Au (∥ b)", "relative_intensity": 0, "raman_active": false, "kinetic_energy": "O 93%"}, {"frequency_cm-1": 752, "symmetry": "Ag", "relative_intensity": null, "raman_active": true, "kinetic_energy": "O 92%"}, {"frequency_cm-1": 764, "symmetry": "Bg", "relative_intensity": null, "raman_active": true, "kinetic_energy": "O 85%, B 15%"}, {"frequency_cm-1": 767, "symmetry": "Ag", "relative_intensity": null, "raman_active": true, "kinetic_energy": "O 76%, B 24%"}, {"frequency_cm-1": 774, "symmetry": "Au (∥ b)", "relative_intensity": 0, "raman_active": false, "kinetic_energy": "O 62%, B 38%"}, {"frequency_cm-1": 787, "symmetry": "Bu (⊥ b)", "relative_intensity": 0, "raman_active": false, "kinetic_energy": "O 87%"}, {"frequency_cm-1": 801, "symmetry": "Ag", "relative_intensity": null, "raman_active": true, "kinetic_energy": "O 71%, B 28%"}, {"frequency_cm-1": 801, "symmetry": "Ag", "relative_intensity": null, "raman_active": true, "kinetic_energy": "O 70%, B 30%"}, {"frequency_cm-1": 829, "symmetry": "Bu (⊥ b)", "relative_intensity": 14, "raman_active": false, "kinetic_energy": "O 59%, B 40%", "motion": "stretches B–O"}, {"frequency_cm-1": 850, "symmetry": "Bg", "relative_intensity": null, "raman_active": true, "kinetic_energy": "O 52%, B 48%", "motion": "stretches B–O"}, {"frequency_cm-1": 852, "symmetry": "Au (∥ b)", "relative_intensity": 4, "raman_active": false, "kinetic_energy": "O 68%, B 32%"}, {"frequency_cm-1": 854, "symmetry": "Ag", "relative_intensity": null, "raman_active": true, "kinetic_energy": "B 52%, O 48%", "motion": "stretches B–O"}, {"frequency_cm-1": 867, "symmetry": "Au (∥ b)", "relative_intensity": 0, "raman_active": false, "kinetic_energy": "O 53%, B 47%", "motion": "stretches B–O"}, {"frequency_cm-1": 873, "symmetry": "Bu (⊥ b)", "relative_intensity": 99, "raman_active": false, "kinetic_energy": "B 53%, O 47%", "motion": "stretches B–O"}, {"frequency_cm-1": 877, "symmetry": "Ag", "relative_intensity": null, "raman_active": true, "kinetic_energy": "B 53%, O 47%", "motion": "stretches B–O"}, {"frequency_cm-1": 883, "symmetry": "Bg", "relative_intensity": null, "raman_active": true, "kinetic_energy": "O 52%, B 48%", "motion": "stretches B–O"}, {"frequency_cm-1": 888, "symmetry": "Au (∥ b)", "relative_intensity": 100, "raman_active": false, "kinetic_energy": "B 60%, O 40%", "motion": "stretches B–O"}, {"frequency_cm-1": 889, "symmetry": "Bu (⊥ b)", "relative_intensity": 49, "raman_active": false, "kinetic_energy": "B 54%, O 46%", "motion": "stretches B–O"}, {"frequency_cm-1": 899, "symmetry": "Ag", "relative_intensity": null, "raman_active": true, "kinetic_energy": "B 54%, O 45%", "motion": "stretches B–O"}, {"frequency_cm-1": 904, "symmetry": "Bg", "relative_intensity": null, "raman_active": true, "kinetic_energy": "O 53%, B 47%", "motion": "stretches B–O"}, {"frequency_cm-1": 909, "symmetry": "Bu (⊥ b)", "relative_intensity": 10, "raman_active": false, "kinetic_energy": "O 52%, B 47%", "motion": "stretches B–O"}, {"frequency_cm-1": 917, "symmetry": "Au (∥ b)", "relative_intensity": 18, "raman_active": false, "kinetic_energy": "O 52%, B 48%", "motion": "stretches B–O"}, {"frequency_cm-1": 926, "symmetry": "Ag", "relative_intensity": null, "raman_active": true, "kinetic_energy": "B 59%, O 41%", "motion": "stretches B–O"}, {"frequency_cm-1": 926, "symmetry": "Bg", "relative_intensity": null, "raman_active": true, "kinetic_energy": "O 54%, B 46%", "motion": "stretches B–O"}, {"frequency_cm-1": 926, "symmetry": "Bu (⊥ b)", "relative_intensity": 67, "raman_active": false, "kinetic_energy": "B 60%, O 40%", "motion": "stretches B–O"}, {"frequency_cm-1": 942, "symmetry": "Au (∥ b)", "relative_intensity": 15, "raman_active": false, "kinetic_energy": "O 52%, B 48%", "motion": "stretches B–O"}, {"frequency_cm-1": 956, "symmetry": "Bg", "relative_intensity": null, "raman_active": true, "kinetic_energy": "O 62%, B 38%", "motion": "stretches B–O"}, {"frequency_cm-1": 957, "symmetry": "Bu (⊥ b)", "relative_intensity": 65, "raman_active": false, "kinetic_energy": "O 53%, B 47%", "motion": "stretches B–O"}, {"frequency_cm-1": 960, "symmetry": "Ag", "relative_intensity": null, "raman_active": true, "kinetic_energy": "O 60%, B 40%", "motion": "stretches B–O"}, {"frequency_cm-1": 960, "symmetry": "Ag", "relative_intensity": null, "raman_active": true, "kinetic_energy": "O 60%, B 40%", "motion": "stretches B–O"}, {"frequency_cm-1": 962, "symmetry": "Au (∥ b)", "relative_intensity": 14, "raman_active": false, "kinetic_energy": "O 60%, B 40%", "motion": "stretches B–O"}, {"frequency_cm-1": 965, "symmetry": "Bg", "relative_intensity": null, "raman_active": true, "kinetic_energy": "O 79%, B 21%", "motion": "stretches B–O"}, {"frequency_cm-1": 975, "symmetry": "Bu (⊥ b)", "relative_intensity": 3, "raman_active": false, "kinetic_energy": "O 54%, B 46%", "motion": "stretches B–O"}, {"frequency_cm-1": 976, "symmetry": "Au (∥ b)", "relative_intensity": 7, "raman_active": false, "kinetic_energy": "B 56%, O 44%", "motion": "stretches B–O"}, {"frequency_cm-1": 995, "symmetry": "Bu (⊥ b)", "relative_intensity": 3, "raman_active": false, "kinetic_energy": "O 55%, B 45%", "motion": "stretches B–O"}, {"frequency_cm-1": 1006, "symmetry": "Bg", "relative_intensity": null, "raman_active": true, "kinetic_energy": "B 74%, O 26%", "motion": "stretches B–O"}, {"frequency_cm-1": 1008, "symmetry": "Au (∥ b)", "relative_intensity": 1, "raman_active": false, "kinetic_energy": "O 66%, B 34%", "motion": "stretches B–O"}, {"frequency_cm-1": 1017, "symmetry": "Ag", "relative_intensity": null, "raman_active": true, "kinetic_energy": "B 76%, O 23%", "motion": "stretches B–O"}, {"frequency_cm-1": 1022, "symmetry": "Bg", "relative_intensity": null, "raman_active": true, "kinetic_energy": "B 62%, O 37%", "motion": "stretches B–O"}, {"frequency_cm-1": 1036, "symmetry": "Bg", "relative_intensity": null, "raman_active": true, "kinetic_energy": "B 56%, O 43%", "motion": "stretches B–O"}, {"frequency_cm-1": 1050, "symmetry": "Au (∥ b)", "relative_intensity": 0, "raman_active": false, "kinetic_energy": "B 58%, O 42%", "motion": "stretches B–O"}, {"frequency_cm-1": 1054, "symmetry": "Ag", "relative_intensity": null, "raman_active": true, "kinetic_energy": "O 61%, B 38%", "motion": "stretches B–O"}, {"frequency_cm-1": 1065, "symmetry": "Bu (⊥ b)", "relative_intensity": 0, "raman_active": false, "kinetic_energy": "B 55%, O 45%", "motion": "stretches B–O"}, {"frequency_cm-1": 1076, "symmetry": "Au (∥ b)", "relative_intensity": 0, "raman_active": false, "kinetic_energy": "B 74%, O 26%", "motion": "stretches B–O"}, {"frequency_cm-1": 1082, "symmetry": "Bg", "relative_intensity": null, "raman_active": true, "kinetic_energy": "B 76%, O 24%", "motion": "stretches B–O"}, {"frequency_cm-1": 1082, "symmetry": "Bu (⊥ b)", "relative_intensity": 30, "raman_active": false, "kinetic_energy": "B 58%, O 42%", "motion": "stretches B–O"}, {"frequency_cm-1": 1092, "symmetry": "Ag", "relative_intensity": null, "raman_active": true, "kinetic_energy": "B 63%, O 37%", "motion": "stretches B–O"}, {"frequency_cm-1": 1099, "symmetry": "Bg", "relative_intensity": null, "raman_active": true, "kinetic_energy": "O 50%, B 50%", "motion": "stretches B–O"}, {"frequency_cm-1": 1101, "symmetry": "Ag", "relative_intensity": null, "raman_active": true, "kinetic_energy": "O 52%, B 48%", "motion": "stretches B–O"}, {"frequency_cm-1": 1106, "symmetry": "Ag", "relative_intensity": null, "raman_active": true, "kinetic_energy": "B 72%, O 27%", "motion": "stretches B–O"}, {"frequency_cm-1": 1106, "symmetry": "Au (∥ b)", "relative_intensity": 15, "raman_active": false, "kinetic_energy": "B 59%, O 41%", "motion": "stretches B–O"}, {"frequency_cm-1": 1107, "symmetry": "Bu (⊥ b)", "relative_intensity": 69, "raman_active": false, "kinetic_energy": "B 67%, O 33%", "motion": "stretches B–O"}, {"frequency_cm-1": 1130, "symmetry": "Au (∥ b)", "relative_intensity": 19, "raman_active": false, "kinetic_energy": "B 64%, O 35%", "motion": "stretches B–O"}, {"frequency_cm-1": 1133, "symmetry": "Bu (⊥ b)", "relative_intensity": 21, "raman_active": false, "kinetic_energy": "B 61%, O 38%", "motion": "stretches B–O"}, {"frequency_cm-1": 1136, "symmetry": "Bg", "relative_intensity": null, "raman_active": true, "kinetic_energy": "B 58%, O 42%", "motion": "stretches B–O"}, {"frequency_cm-1": 1303, "symmetry": "Bu (⊥ b)", "relative_intensity": 50, "raman_active": false, "kinetic_energy": "B 75%, O 25%", "motion": "stretches B–O"}, {"frequency_cm-1": 1305, "symmetry": "Ag", "relative_intensity": null, "raman_active": true, "kinetic_energy": "B 73%, O 27%", "motion": "stretches B–O"}, {"frequency_cm-1": 1309, "symmetry": "Au (∥ b)", "relative_intensity": 59, "raman_active": false, "kinetic_energy": "B 75%, O 25%", "motion": "stretches B–O"}, {"frequency_cm-1": 1316, "symmetry": "Bg", "relative_intensity": null, "raman_active": true, "kinetic_energy": "B 72%, O 28%", "motion": "stretches B–O"}, {"frequency_cm-1": 1329, "symmetry": "Bg", "relative_intensity": null, "raman_active": true, "kinetic_energy": "B 71%, O 29%", "motion": "stretches B–O"}, {"frequency_cm-1": 1332, "symmetry": "Ag", "relative_intensity": null, "raman_active": true, "kinetic_energy": "B 71%, O 29%", "motion": "stretches B–O"}, {"frequency_cm-1": 1345, "symmetry": "Bu (⊥ b)", "relative_intensity": 22, "raman_active": false, "kinetic_energy": "B 73%, O 27%", "motion": "stretches B–O"}, {"frequency_cm-1": 1349, "symmetry": "Au (∥ b)", "relative_intensity": 13, "raman_active": false, "kinetic_energy": "B 72%, O 28%", "motion": "stretches B–O"}, {"frequency_cm-1": 1377, "symmetry": "Bu (⊥ b)", "relative_intensity": 83, "raman_active": false, "kinetic_energy": "B 74%, O 26%", "motion": "stretches B–O"}, {"frequency_cm-1": 1383, "symmetry": "Au (∥ b)", "relative_intensity": 15, "raman_active": false, "kinetic_energy": "B 74%, O 26%", "motion": "stretches B–O"}, {"frequency_cm-1": 1384, "symmetry": "Ag", "relative_intensity": null, "raman_active": true, "kinetic_energy": "B 74%, O 26%", "motion": "stretches B–O"}, {"frequency_cm-1": 1397, "symmetry": "Bg", "relative_intensity": null, "raman_active": true, "kinetic_energy": "B 73%, O 27%", "motion": "stretches B–O"}, {"frequency_cm-1": 1413, "symmetry": "Bg", "relative_intensity": null, "raman_active": true, "kinetic_energy": "B 73%, O 27%", "motion": "stretches B–O"}, {"frequency_cm-1": 1413, "symmetry": "Ag", "relative_intensity": null, "raman_active": true, "kinetic_energy": "B 73%, O 27%", "motion": "stretches B–O"}, {"frequency_cm-1": 1415, "symmetry": "Bu (⊥ b)", "relative_intensity": 48, "raman_active": false, "kinetic_energy": "B 73%, O 27%", "motion": "stretches B–O"}, {"frequency_cm-1": 1460, "symmetry": "Au (∥ b)", "relative_intensity": 0, "raman_active": false, "kinetic_energy": "B 72%, O 28%", "motion": "stretches B–O"}]}, "ground_state": {"method": "r²SCAN", "program": "dft", "energy_above_hull_meV_per_atom": 0, "magnetic_order": "none"}, "notes_on_the_results": {"notes": ["The second strongest line, at 873 cm⁻¹, is 99% as strong as the strongest, so a small error could make them change places.", "The Born charges, as means over directions and each element's atoms, are 4.13 for La, 2.22 for Mg, 2.37 for B and −1.82 for O. A line's dipole needn't follow from the mean Born charges, since their principal values run from 0.94 to 3.08 for B and from −3.14 to −0.83 for O."]}, "run_times": {"this_property": ["r²SCAN DFPT Γ-point phonons, permittivity and Born charges with their ground state (68 atoms, 3×3×3 k-mesh, further k-points of its own for the field's response): 5.1 min on 16 vCPUs (AMD EPYC)."]}}